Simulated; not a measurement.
{"formula": "Gd3SiI3", "space_group": "I4_132", "property": "electric field gradients and quadrupole couplings", "method": {"name": "r²SCAN+rVV10", "program": "dft", "known_error": "In our tests on 74 crystals, none a known magnet or with a U, 83 quadrupole couplings lay typically 10% from the measured ones, but small ones can be far off, and in four salts with nearly degenerate d orbitals Fe's Mössbauer splittings were mostly 1.6 to 3 times too large."}, "notes": ["The gradients are for atoms at rest. Vzz is the tensor's principal value of largest size. A coupling is the size of eQVzz/h, for the isotope's tabulated quadrupole moment Q (Stone, IAEA, INDC(NDS)-0833, 2021).", "Spin–orbit coupling is left out, which can move the gradients at and beside Gd and I. In our tests it moved some heavy elements' by next to nothing, and Bi's in Bi₂Se₃ by over half.", "The gradient at Gd is less sure than the known error says: in our tests on three metals, Gd's was 0.4 to 1.6 times the measured one.", "The remaining notes are on the crystal's structure and ground state.", "Without a U, r²SCAN+rVV10 can turn an insulating oxide or halide with moments into a metal."], "caution": "Some of these results are doubtful; see the notes after them.", "values": {"sites": {"Gd": {"Vzz_1e21_V_per_m2": 8.79, "asymmetry": 0.71, "isotope": "155Gd", "quadrupole_coupling_size_MHz": 270, "highest_NQR_line_MHz": 146}, "Si": {"Vzz_1e21_V_per_m2": 0.39, "asymmetry": 0.26}, "I": {"Vzz_1e21_V_per_m2": 9.75, "asymmetry": 0.29, "Vzz_axis": "along ⟨100⟩ (towards a neighbouring Gd)", "isotope": "127I", "quadrupole_coupling_size_MHz": 162, "highest_NQR_line_MHz": 47.9}}}, "structure": {"cell": {"a": 12.116}, "sites": [["Gd", "24g", 0.125, 0.1072, 0.3572], ["Si", "8a", 0.125, 0.125, 0.125], ["I", "24h", 0.125, 0.3835, 0.8665]], "relaxed_in": "r²SCAN+rVV10", "starting_structure": "a calculated one from the Open Quantum Materials Database"}, "ground_state": {"method": "r²SCAN+rVV10", "program": "dft", "energy_above_hull_meV_per_atom": 0, "magnetic_order": "ferrimagnetic", "kind_of_order_is_decided_in_this_method": false}, "notes_on_the_results": {"notes": ["At Gd and Si, a coarser mesh of k-points may change the gradient by up to a quarter, or by 0.04 × 10²¹ V/m² where it is small.", "The gradients are those of the magnetic state, whose order, uneven filling of the orbitals or slight distortion can give a site a gradient or an asymmetry that the structure's symmetry forbids. Where it makes a site's atoms differ, the largest is given. Vzz runs from +9.41 to +9.75 at I, from +7.91 to +8.79 at Gd and from +0.14 to +0.39 at Si. An NQR line leaves out the hyperfine field of that order, which would split it.", "The remaining notes are on the crystal's structure and ground state.", "The magnetic order is undecided, since the lowest states are too close to rank with confidence. Its opposed Gd moments are equal, as in an antiferromagnet, and it counts as ferrimagnetic only because the cell that was calculated lacks the symmetry that relates their sites in the structure that is given.", "In its magnetic order, a distortion shifts atoms by up to 0.03 Å, which is averaged out in the structure that is given.", "r²SCAN+rVV10 can choose the wrong magnetic order in a metal."]}, "run_times": {"this_property": ["r²SCAN+rVV10 single point with electric field gradients, with its SCF unconverged (28 atoms, 5×5×5 k-mesh, spin-polarised): 23 min on 16 vCPUs (AMD EPYC).", "r²SCAN+rVV10 single point with electric field gradients, 2 runs (28 atoms, spin-polarised): 8.6 min (4×4×4 k-mesh) and 12 min (5×5×5 k-mesh) on 16 vCPUs (AMD EPYC).", "r²SCAN+rVV10 single point, with its SCF unconverged (28 atoms, 5×5×5 k-mesh, spin-polarised): 29 min on 16 vCPUs (AMD EPYC).", "r²SCAN+rVV10 single point (28 atoms, 5×5×5 k-mesh, spin-polarised): 54 min on 32 vCPUs (Intel Xeon).", "Together these used 48 vCPU-hours."]}}